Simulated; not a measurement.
{"formula": "CaZnAl", "space_group": "R-3m", "property": "relaxed structure and formation energy", "method": {"name": "r²SCAN", "program": "dft", "known_error": "On alloys and other crystals with few anions or none in our tests, it missed measured formation enthalpies by 0.05 eV per atom and volumes by 1.5% on average. Its competing phases and elements may have used any of our builds. Put on one zero, their energies agreed within 0.13 meV per atom in nine of ten, but about one magnetic run in fifty ended in another state."}, "notes": ["A learned potential took the relaxation's first steps, and DFT finished it. No distortion of lower symmetry was looked for, except any that an order of spins or orbitals brings, so the crystal may be unstable against one.", "The hull is built from a list of measured and predicted phases of these elements, in the same method. Most of those were relaxed by a learned potential and then loosely by DFT, which in a few left the potential's cell as it was.", "The states at the Fermi level are averaged over about 0.1 eV.", "A label such as Ca1 counts that element's sites, in the structure's order.", "The formation energy is relative to fcc Ca, hcp Zn and fcc Al."], "structure": {"cell": {"a": 5.616, "c": 40.146}, "sites": [["Ca", "6c", 0, 0, 0.2372], ["Ca", "6c", 0, 0, 0.3204], ["Ca", "6c", 0, 0, 0.4569], ["Zn", "18h", 0.1625, 0.8375, 0.6121], ["Al", "3a", 0, 0, 0], ["Al", "6c", 0, 0, 0.1074], ["Al", "9d", 0.5, 0, 0.5]], "relaxed_in": "r²SCAN", "before_relaxation": {"source": "a calculated one from the Alexandria database", "space_group": "R-3m", "cell": {"a": 5.663, "c": 40.447}, "sites": [["Ca", "6c", 0, 0, 0.2372], ["Ca", "6c", 0, 0, 0.3206], ["Ca", "6c", 0, 0, 0.457], ["Zn", "18h", 0.1622, 0.8378, 0.6122], ["Al", "3a", 0, 0, 0], ["Al", "6c", 0, 0, 0.1075], ["Al", "9d", 0.5, 0, 0.5]]}}, "values": {"formation_energy_eV_per_atom": -0.339, "energy_above_hull_meV_per_atom": 2, "cohesive_energy_eV_per_atom": 2.72, "band_gap_eV": 0.0, "states_at_fermi_level_per_eV_per_atom": 0.42, "unenhanced_sommerfeld_coefficient_mJ_per_K2_per_mol_of_atoms": 1.0, "density_g_per_cm3": 3.61, "volume_Å3_per_atom": 20.31, "magnetic_order": "none", "dimensions_of_bonding": 3, "is_polar": false, "nearest_neighbours_Å": {"Zn–Al": 2.7, "Al–Al": 2.81, "Ca–Zn": 3.14, "Ca–Al": 3.26}, "neighbours": {"Ca1": "6 Al (3 at 3.26 and 3 at 3.27 Å), 6 Zn at 3.27 Å and 4 Ca (1 at 3.34 and 3 at 3.42 Å)", "Ca2": "9 Zn (3 at 3.14 and 6 at 3.27 Å), 3 Al at 3.28 Å and 4 Ca (1 at 3.34 and 3 at 3.40 Å)", "Ca3": "3 Zn at 3.19 Å, 9 Al (6 at 3.30 and 3 at 3.31 Å) and 4 Ca (3 at 3.42 and 1 at 3.46 Å)", "Zn": "2 Al at 2.70 and 2.75 Å, 4 Zn (2 at 2.74 and 2 at 2.88 Å) and 6 Ca (1 at 3.14, 1 at 3.19 and 4 at 3.27 Å) [icosahedron]", "Al1": "6 Zn at 2.75 Å and 6 Ca at 3.28 Å [icosahedron]", "Al2": "3 Zn at 2.70 Å, 3 Al at 2.88 Å and 6 Ca (3 at 3.27 and 3 at 3.31 Å) [icosahedron]", "Al3": "6 Al (4 at 2.81 and 2 at 2.88 Å) and 6 Ca (2 at 3.26 and 4 at 3.30 Å) [icosahedron]"}, "lowest_mixture_of_other_formulas": [{"formula": "Ca2Zn3Al", "space_group": "P6_3/mmc", "share_of_atoms": 0.667, "formation_energy_eV_per_atom": -0.33, "structure_is_by_analogy": true}, {"formula": "CaAl2", "space_group": "Fd-3m", "share_of_atoms": 0.333, "formation_energy_eV_per_atom": -0.363, "structure_is_from": "the Materials Project"}], "energy_above_that_mixture_meV_per_atom": 2}, "notes_on_the_results": {"notes": ["Another structure of this formula, one built by analogy with a form of CaHgAl, in space group Imm2, lies 3 meV per atom below the crystal, which counts as a tie, and its volume is about 6% larger.", "No lower state came from starting with parallel or opposed spins."]}, "run_times": {"relaxation_and_ground_state": ["The learned potential PET-MAD, first guess at the structure, which DFT may not use (18 atoms): 26 s on 4 vCPUs (AMD EPYC).", "r²SCAN single point, 2 runs (18 atoms): 13 s (100 k-points, light settings) and 36 s (32 k-points, spin-polarised) on 4 vCPUs (Intel Xeon).", "r²SCAN single point, 11 runs (18 atoms): from 4 s (100 k-points, spin-polarised, light settings) to 25 s (338 k-points) on 16 vCPUs, summing to 1.9 min.", "r²SCAN relaxation (18 atoms, 121 k-points, 5 steps): 5 s on 16 vCPUs (AMD EPYC).", "r²SCAN single point with band energies (18 atoms, 121 k-points, bands at 94 k-points): 25 s on 16 vCPUs (Intel Xeon).", "Together these used 43 vCPU-minutes."]}}